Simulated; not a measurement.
{"material": "ScSn₂ on Ge(110)", "family": "metallic compounds on silicon and germanium", "design": {"semiconductor": "Ge", "face": "(110)", "contact": "ScSn2"}, "name": "ScSn₂ on Ge(110)", "semiconductor": "Ge", "semiconductor_face": "(110)", "contact": "ScSn2", "contact_structure": "relaxed from COD 2003934", "contact_space_group": "I4_1/amd", "spin": "none, so any magnetic order is left out", "terminating_element": null, "segregated_element": null, "method": "Periodic cells of alternating semiconductor and contact, each with two interfaces and its own orientation of the contact, which takes the strain. The learned potential PET-MAD chose each cell's endings and arrangement. Our DFT code then relaxed all but the semiconductor's middle in r²SCAN (PAW, 480 eV). A barrier joins r²SCAN's Fermi level to the bulk's HSE06 band edges through the electrostatic potential in that middle, with spin–orbit coupling in the valence edge. It and the interface energy are means of the cell's two interfaces. The interface energy is against the bulk semiconductor and the strained contact, whose strain energy is the learned potential's, at the chemical potentials given, which are in the middle of any range that is left free, and against the pure element for any added atoms. That with no reservoir has each cell at the potentials that favour it least, of those that the two crystals allow. A relaxation has settled once its forces are under 0.12 eV/Å and the next step promises under 0.03 eV, or once they are under 0.35 eV/Å and two steps have gained under 0.03 eV.", "check_against_measurements": {"summary": "This method failed its comparison with measurements on such contacts. Against published barriers of 12 compound contacts on Si and Ge, half of them sputtered nitrides and most with one reading, it was 0.30 eV off (root mean square). The difference between two contacts was 0.36 eV off, which is worse than the 0.26 eV of predicting none, and had the right sign in only 7 of 18 pairs that differ by 0.2 eV or more. Three of the nitrides, including the worst miss, had an amorphous layer at the interface, which the calculation lacks, but it fails without them too. SiGe and interface energies are unchecked. So these values are this method's, and aren't known to be a real contact's.", "properties": {}}, "known_limit": "In the comparison with measurements, six of the seven contacts on Ge whose electron barriers were calculated under 0.35 eV measure 0.49 to 0.60 eV. So a low calculated electron barrier on Ge, or a high one for holes, is probably not a real contact's.", "notes": ["with one cell, the barrier is that of the arrangement found, and another search could give a different one", "every interface is clean and at 0 K; the search lets the outer 3 to 4 Å of each crystal mix, which for a reactive metal can take up most or all of the contact, as that may be only 11 Å thick", "the search is short and can miss the lowest arrangement, and the barriers have no image lowering or band bending", "the k-mesh is shifted to leave out the zone's centre, so states at a band's very edge aren't sampled; a negative barrier means that the Fermi level lies in the band, and its size is rough", "VASP supplied the band edges' small steps from the k-mesh to the true extrema, and the spin–orbit shift"], "electron_barrier_eV": 0.3, "hole_barrier_eV": 0.35, "hse06_band_gap_eV": 0.65, "interface_energy_J_per_m2": 0.04, "interface_energy_with_no_reservoir_J_per_m2": 0.84, "values_are": "means over the cells", "cells_without_a_result": 0, "barrier_standard_error_eV": 0.14, "barrier_standard_error_is": "from the 0.14 eV by which such a contact's cells usually scatter", "chemical_potentials_against_the_elements_eV": {"Ge": 0.0, "Sc": -0.85, "Sn": -0.43}, "cells": [{"contact_face": "(001)", "contact_strains_percent": [0.4, -5.3], "area_angstrom2": 68.3, "formula": "Ge84Sc20Sn24", "electron_barrier_eV": 0.3, "hole_barrier_eV": 0.35, "interface_energy_J_per_m2": 0.04, "k_mesh": [6, 2, 1], "largest_force_eV_per_angstrom": 0.061, "relaxation_settled": true, "thickest_mixed_layer_angstrom": 0.1, "contact_atoms": 44, "contact_atoms_over_3.6_angstrom_from_the_semiconductors": 28, "structure_from_the_learned_potential": {"lattice_angstrom": [[0.0, 5.676, 0.0], [-12.04, 0.0, 0.0], [5.758, -2.848, 42.437]], "species": ["Sc", "Sn", "Sc", "Sc", "Sc", "Sn", "Sn", "Sn", "Sn", "Sn", "Sn", "Sn", "Sc", "Sc", "Sc", "Sc", "Sc", "Ge", "Ge", "Ge", "Ge", "Sc", "Ge", "Ge", "Ge", "Ge", "Ge", "Ge", "Ge", "Ge", "Ge", "Ge", "Ge", "Ge", "Ge", "Ge", "Ge", "Ge", "Ge", "Ge", "Ge", "Ge", "Ge", "Ge", "Ge", "Ge", "Ge", "Ge", "Ge", "Ge", "Ge", "Ge", "Ge", "Ge", "Ge", "Ge", "Ge", "Ge", "Ge", "Ge", "Ge", "Ge", "Ge", "Ge", "Ge", "Ge", "Ge", "Ge", "Ge", "Ge", "Ge", "Ge", "Ge", "Ge", "Ge", "Ge", "Ge", "Ge", "Ge", "Ge", "Ge", "Ge", "Ge", "Ge", "Ge", "Ge", "Ge", "Ge", "Ge", "Ge", "Ge", "Ge", "Ge", "Ge", "Ge", "Ge", "Ge", "Ge", "Sc", "Ge", "Ge", "Ge", "Ge", "Sc", "Sc", "Sc", "Sc", "Sc", "Sn", "Sn", "Sn", "Sn", "Sn", "Sn", "Sn", "Sc", "Sc", "Sc", "Sn", "Sc", "Sn", "Sn", "Sn", "Sn", "Sn", "Sn", "Sn", "Sn"], "cartesian_positions_angstrom": [[-0.36, 2.228, -19.864], [-6.403, 5.013, -19.571], [-3.355, 5.082, -19.825], [-9.443, 4.944, -19.842], [-6.341, 2.181, -19.797], [-9.396, 2.098, -19.143], [-3.337, 2.242, -19.119], [-0.37, 5.058, -19.065], [-4.969, 3.908, -17.308], [-7.702, 0.577, -17.286], [-10.995, 3.37, -17.109], [-1.634, 1.103, -16.997], [-2.042, 3.966, -16.476], [-7.947, 3.374, -16.482], [-10.627, 0.443, -16.392], [-4.677, 1.1, -16.386], [-5.465, 4.196, -14.415], [-2.882, 2.426, -14.396], [-9.16, 1.764, -14.4], [-0.503, 5.482, -14.336], [-6.547, 1.479, -14.334], [-11.99, 2.621, -14.307], [-8.282, 5.079, -14.288], [-3.045, 5.608, -14.276], [-9.964, 2.741, -12.139], [-12.029, 4.319, -12.12], [-6.052, 2.761, -12.101], [-3.915, 4.376, -12.079], [-2.007, 2.825, -12.05], [-8.039, 4.252, -11.991], [-10.042, 1.413, -10.069], [-2.006, 1.391, -10.061], [-12.029, 5.655, -10.048], [-6.009, 1.439, -10.034], [-8.025, 0.029, -10.031], [-4.025, 5.691, -10.018], [-10.031, 2.828, -8.046], [-2.001, 2.821, -8.045], [-8.029, 4.268, -8.034], [-6.02, 2.856, -8.024], [0.003, 4.242, -8.031], [-4.005, 4.256, -8.027], [-2.007, 1.419, -6.02], [-10.033, 1.419, -6.02], [-6.02, 1.419, -6.02], [0.0, 0.0, -6.02], [-8.027, 0.0, -6.02], [-4.013, 0.0, -6.02], [0.0, 4.257, -4.013], [-8.027, 4.257, -4.013], [-4.013, 4.257, -4.013], [-10.033, 2.838, -4.013], [-6.02, 2.838, -4.013], [-2.007, 2.838, -4.013], [-10.033, 1.419, -2.007], [-6.02, 1.419, -2.007], [-2.007, 1.419, -2.007], [-8.027, 0.0, -2.007], [-4.013, 0.0, -2.007], [0.0, 0.0, -2.007], [-8.027, 4.257, 0.0], [-4.013, 4.257, 0.0], [0.0, 4.257, 0.0], [-6.02, 2.838, 0.0], [-2.007, 2.838, 0.0], [-10.033, 2.838, 0.0], [-6.02, 1.419, 2.007], [-2.007, 1.419, 2.007], [-10.033, 1.419, 2.007], [-4.013, 0.0, 2.007], [0.0, 0.0, 2.007], [-8.027, 0.0, 2.007], [-4.013, 4.257, 4.013], [0.0, 4.257, 4.013], [-8.027, 4.257, 4.013], [-2.007, 2.838, 4.013], [-10.033, 2.838, 4.013], [-6.02, 2.838, 4.013], [-2.007, 1.419, 6.02], [-10.033, 1.419, 6.02], [-6.02, 1.419, 6.02], [0.0, 0.0, 6.02], [-8.027, 0.0, 6.02], [-4.013, 0.0, 6.02], [-6.008, 2.85, 8.014], [-2.0, 2.862, 8.015], [-8.021, 4.237, 8.036], [-4.02, 4.264, 8.03], [-12.03, 4.259, 8.046], [-10.04, 2.831, 8.036], [-1.987, 1.415, 9.977], [-8.034, 5.661, 10.03], [-6.122, 1.529, 10.072], [-3.975, 5.605, 10.085], [-0.066, 5.578, 10.122], [-10.045, 1.479, 10.1], [-6.988, 2.775, 12.259], [-1.746, 2.238, 12.278], [-10.08, 5.455, 12.297], [-3.48, 4.317, 12.307], [-9.529, 2.639, 12.316], [-7.135, 5.27, 12.366], [-0.868, 4.6, 12.378], [-4.573, 1.353, 12.409], [-5.352, 3.931, 14.366], [-11.445, 3.276, 14.365], [-2.079, 0.525, 14.46], [-7.98, 1.123, 14.451], [-8.398, 3.936, 14.98], [-11.075, 0.531, 15.098], [-2.33, 3.406, 15.276], [-5.057, 1.065, 15.299], [-9.656, 2.216, 17.046], [-0.626, 4.92, 17.128], [-6.688, 5.072, 17.103], [-3.679, 5.006, 17.774], [-0.587, 2.091, 17.818], [-6.672, 2.236, 17.805], [-3.623, 2.163, 17.564], [-9.663, 5.059, 17.843], [-8.154, 3.653, 20.208], [-5.171, 0.738, 20.206], [-2.135, 3.633, 20.208], [-11.136, 0.74, 20.204], [-8.153, 0.818, 20.211], [-5.151, 3.582, 20.231], [-2.132, 0.773, 20.213], [-11.155, 3.584, 20.189]]}, "structure_relaxed_in_r2scan": {"lattice_angstrom": [[0.0, 5.676, 0.0], [-12.04, 0.0, 0.0], [5.714, -2.844, 42.42]], "species": ["Sc", "Sn", "Sc", "Sc", "Sc", "Sn", "Sn", "Sn", "Sn", "Sn", "Sn", "Sn", "Sc", "Sc", "Sc", "Sc", "Sc", "Ge", "Ge", "Ge", "Ge", "Sc", "Ge", "Ge", "Ge", "Ge", "Ge", "Ge", "Ge", "Ge", "Ge", "Ge", "Ge", "Ge", "Ge", "Ge", "Ge", "Ge", "Ge", "Ge", "Ge", "Ge", "Ge", "Ge", "Ge", "Ge", "Ge", "Ge", "Ge", "Ge", "Ge", "Ge", "Ge", "Ge", "Ge", "Ge", "Ge", "Ge", "Ge", "Ge", "Ge", "Ge", "Ge", "Ge", "Ge", "Ge", "Ge", "Ge", "Ge", "Ge", "Ge", "Ge", "Ge", "Ge", "Ge", "Ge", "Ge", "Ge", "Ge", "Ge", "Ge", "Ge", "Ge", "Ge", "Ge", "Ge", "Ge", "Ge", "Ge", "Ge", "Ge", "Ge", "Ge", "Ge", "Ge", "Ge", "Ge", "Ge", "Sc", "Ge", "Ge", "Ge", "Ge", "Sc", "Sc", "Sc", "Sc", "Sc", "Sn", "Sn", "Sn", "Sn", "Sn", "Sn", "Sn", "Sc", "Sc", "Sc", "Sn", "Sc", "Sn", "Sn", "Sn", "Sn", "Sn", "Sn", "Sn", "Sn"], "cartesian_positions_angstrom": [[-0.356, 2.194, -19.854], [-6.391, 4.996, -19.478], [-3.354, 5.076, -19.821], [-9.41, 4.952, -19.871], [-6.325, 2.155, -19.792], [-9.411, 2.106, -19.112], [-3.302, 2.241, -19.154], [-0.328, 5.018, -19.041], [-4.931, 3.854, -17.281], [-7.73, 0.575, -17.254], [-11.006, 3.326, -17.081], [-1.647, 1.042, -17.064], [-2.005, 3.916, -16.454], [-7.915, 3.376, -16.476], [-10.625, 0.419, -16.285], [-4.663, 1.083, -16.297], [-5.544, 4.276, -14.376], [-2.848, 2.43, -14.348], [-9.11, 1.837, -14.354], [-0.49, 5.463, -14.266], [-6.527, 1.523, -14.287], [-11.914, 2.618, -14.247], [-8.487, 4.967, -14.362], [-3.053, 5.533, -14.272], [-9.951, 2.776, -12.08], [-12.041, 4.32, -12.061], [-6.072, 2.799, -12.072], [-3.921, 4.358, -12.059], [-2.014, 2.838, -12.004], [-8.05, 4.305, -12.012], [-10.055, 1.419, -10.041], [-2.017, 1.377, -10.047], [-12.035, 5.658, -10.01], [-6.017, 1.463, -10.016], [-8.029, 0.054, -10.035], [-4.048, 5.697, -10.02], [-10.033, 2.838, -8.034], [-2.01, 2.82, -8.042], [-8.032, 4.28, -8.04], [-6.027, 2.868, -8.013], [-0.006, 4.234, -8.016], [-4.012, 4.26, -8.029], [-2.007, 1.419, -6.02], [-10.033, 1.419, -6.02], [-6.02, 1.419, -6.02], [0.0, 0.0, -6.02], [-8.027, 0.0, -6.02], [-4.013, 0.0, -6.02], [0.0, 4.257, -4.013], [-8.027, 4.257, -4.013], [-4.013, 4.257, -4.013], [-10.033, 2.838, -4.013], [-6.02, 2.838, -4.013], [-2.007, 2.838, -4.013], [-10.033, 1.419, -2.007], [-6.02, 1.419, -2.007], [-2.007, 1.419, -2.007], [-8.027, 0.0, -2.007], [-4.013, 0.0, -2.007], [0.0, 0.0, -2.007], [-8.027, 4.257, 0.0], [-4.013, 4.257, 0.0], [0.0, 4.257, 0.0], [-6.02, 2.838, 0.0], [-2.007, 2.838, 0.0], [-10.033, 2.838, 0.0], [-6.02, 1.419, 2.007], [-2.007, 1.419, 2.007], [-10.033, 1.419, 2.007], [-4.013, 0.0, 2.007], [0.0, 0.0, 2.007], [-8.027, 0.0, 2.007], [-4.013, 4.257, 4.013], [0.0, 4.257, 4.013], [-8.027, 4.257, 4.013], [-2.007, 2.838, 4.013], [-10.033, 2.838, 4.013], [-6.02, 2.838, 4.013], [-2.007, 1.419, 6.02], [-10.033, 1.419, 6.02], [-6.02, 1.419, 6.02], [0.0, 0.0, 6.02], [-8.027, 0.0, 6.02], [-4.013, 0.0, 6.02], [-5.993, 2.853, 8.014], [-2.001, 2.873, 8.016], [-8.014, 4.227, 8.028], [-4.015, 4.278, 8.021], [-12.025, 4.256, 8.029], [-10.036, 2.833, 8.013], [-1.981, 1.46, 10.001], [-8.02, 5.673, 9.995], [-6.114, 1.515, 10.052], [-3.96, 5.631, 10.065], [-0.081, 5.609, 10.072], [-10.031, 1.48, 10.053], [-6.978, 2.692, 12.263], [-1.548, 2.127, 12.349], [-10.154, 5.448, 12.238], [-3.502, 4.357, 12.281], [-9.541, 2.618, 12.259], [-7.18, 5.264, 12.338], [-0.919, 4.668, 12.345], [-4.49, 1.432, 12.368], [-5.365, 3.913, 14.291], [-11.443, 3.25, 14.276], [-2.111, 0.533, 14.465], [-8.021, 1.073, 14.444], [-8.38, 3.875, 15.054], [-11.061, 0.482, 15.072], [-2.295, 3.408, 15.247], [-5.095, 1.009, 15.273], [-9.698, 2.174, 17.032], [-0.613, 4.937, 17.103], [-6.722, 5.071, 17.145], [-3.697, 4.986, 17.782], [-0.614, 2.108, 17.863], [-6.67, 2.231, 17.813], [-3.634, 2.151, 17.47], [-9.667, 5.025, 17.845], [-8.174, 3.64, 20.206], [-5.183, 0.754, 20.201], [-2.154, 3.603, 20.206], [-11.165, 0.754, 20.21], [-8.174, 0.816, 20.206], [-5.172, 3.599, 20.224], [-2.154, 0.739, 20.206], [-11.177, 3.599, 20.188]]}}], "notes_on_the_results": {"notes": ["the search could add or remove atoms at the chemical potentials given, as if from a reservoir, and the interface energy includes what that gained; had the two crystals been their only source, with pure elements left over, the same cells would give 0.84 J/m², or less if those elements reacted in turn"]}, "run_times": ["structure search with the learned potential PET-MAD (128 atoms): 732 s on 16 vCPUs (AMD EPYC).", "r²SCAN relaxation in our DFT code (128 atoms): 199 s on 16 vCPUs (AMD EPYC).", "r²SCAN single point in our DFT code (128 atoms): 883 s on 16 vCPUs (AMD EPYC)."]}